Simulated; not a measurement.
{"formula": "NaPdZr2F11", "space_group": "C2/m", "property": "electric field gradients and quadrupole couplings", "method": {"name": "r²SCAN", "program": "dft", "known_error": "In our tests on 74 crystals, none a known magnet or with a U, 83 quadrupole couplings lay typically 10% from the measured ones, but small ones can be far off, and in four salts with nearly degenerate d orbitals Fe's Mössbauer splittings were mostly 1.6 to 3 times too large."}, "notes": ["The gradients are for atoms at rest. Vzz is the tensor's principal value of largest size. A coupling is the size of eQVzz/h, for the isotope's tabulated quadrupole moment Q (Stone, IAEA, INDC(NDS)-0833, 2021). A site's number counts its element's sites in the structure's order.", "The gradients are those of the magnetic state, whose order, uneven filling of the orbitals or slight distortion can give a site a gradient or an asymmetry that the structure's symmetry forbids. Where it makes a site's atoms differ, the largest is given. An NQR line leaves out the hyperfine field of that order, which would split it.", "The remaining notes are on the crystal's structure and ground state.", "r²SCAN can choose the wrong magnetic order, or give one to a crystal that really has none."], "caution": "The crystal's structure or ground state is in some doubt; see the notes after the results.", "values": {"sites": {"Na": {"Vzz_1e21_V_per_m2": 1.56, "asymmetry": 0.36, "Vzz_axis": "at 89° to its shortest bond (to F)", "isotope": "23Na", "quadrupole_coupling_size_MHz": 3.92, "highest_NQR_line_MHz": 2.0}, "Pd": {"Vzz_1e21_V_per_m2": null}, "Zr": {"Vzz_1e21_V_per_m2": 7.41, "asymmetry": 0.71, "isotope": "91Zr", "quadrupole_coupling_size_MHz": 31.5, "highest_NQR_line_MHz": 8.75}, "F1": {"Vzz_1e21_V_per_m2": 9.12, "asymmetry": 0.52}, "F2": {"Vzz_1e21_V_per_m2": 4.89, "asymmetry": 0.27}, "F3": {"Vzz_1e21_V_per_m2": 8.46, "asymmetry": 0.12}, "F4": {"Vzz_1e21_V_per_m2": 2.57, "asymmetry": 0.29}, "F5": {"Vzz_1e21_V_per_m2": 9.04, "asymmetry": 0.08}}}, "structure": {"cell": {"a": 9.29, "b": 6.86, "c": 7.857, "beta": 116.05}, "sites": [["Na", "2a", 0, 0, 0], ["Pd", "2c", 0, 0, 0.5], ["Zr", "4i", 0.4995, 0, 0.2308], ["F", "2d", 0, 0.5, 0.5], ["F", "4g", 0, 0.3316, 0], ["F", "4i", 0.2589, 0, 0.652], ["F", "4i", 0.265, 0, 0.1072], ["F", "8j", 0.0097, 0.2098, 0.2995]], "relaxed_in": "r²SCAN", "starting_structure": "a measured one from the Crystallography Open Database"}, "ground_state": {"method": "r²SCAN", "program": "dft", "energy_above_hull_meV_per_atom": 12, "magnetic_order": "antiferromagnetic"}, "notes_on_the_results": {"notes": ["In 10²¹ V/m², Vzz comes out as +0.63 (asymmetry 0.26) at Pd. That isn't given as a value, since it's what is left of large parts that cancel, on which our codes have disagreed.", "The remaining notes are on the crystal's structure and ground state.", "Without a U, the gap in r²SCAN of a compound with moments on an open d shell can be several times too narrow."]}, "run_times": {"this_property": ["r²SCAN single point with electric field gradients (30 atoms, 96 k-points, spin-polarised): 83 s on 16 vCPUs (AMD EPYC)."]}}